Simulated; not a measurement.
{"formula": "MgBe2H6", "space_group": "Ibam", "property": "spin–orbit splittings at the band edges", "method": {"name": "r²SCAN with spin–orbit coupling", "program": "dft", "known_error": "In our tests on 11 semiconductors with no atom heavier than tellurium, r²SCAN's split-off energies were typically 5% under the measured ones (in Carrier and Wei, arXiv:cond-mat/0403409), while its gaps are usually too narrow, and its spin splittings have had only one test against measurement (Sakano et al., arXiv:1205.3005)."}, "notes": ["The bands, and so the gap, were made self-consistent with spin–orbit coupling, with no atom moved.", "The crystal has an inversion, which with time reversal keeps every level twofold, so no band's spins are split.", "The remaining notes are on the crystal's structure and ground state.", "The gap in r²SCAN is typically 20 to 30% too narrow, by our tests."], "values": {"r²SCAN_gap_without_the_coupling_eV": 5.57, "r²SCAN_gap_with_the_coupling_eV": 5.57, "valence_top_at": "Γ", "conduction_bottom_at": "Γ", "valence_spin_splitting_meV": 0, "valence_spin_splitting_coefficient_α_eV_Å": 0, "conduction_spin_splitting_meV": 0, "conduction_spin_splitting_coefficient_α_eV_Å": 0}, "structure": {"cell": {"a": 4.102, "b": 9.726, "c": 8.658}, "sites": [["Mg", "4a", 0, 0, 0.25], ["Be", "8j", 0.1837, 0.1766, 0], ["H", "8j", 0.1689, 0.8109, 0], ["H", "16k", 0.2267, 0.3959, 0.3652]], "relaxed_in": "r²SCAN", "starting_structure": "a calculated one from the Alexandria database"}, "ground_state": {"method": "r²SCAN", "program": "dft", "energy_above_hull_meV_per_atom": 22, "magnetic_order": "none"}, "notes_on_the_results": {"notes": ["Without the coupling, neither edge is a threefold level that lies clear of the other bands, so no split-off energy is given."]}, "run_times": {"this_property": ["r²SCAN+SOC single point with band energies (18 atoms, 72 k-points, with a search for the band edges over many further k-points): 10 s on 16 vCPUs (Intel Xeon)."]}}